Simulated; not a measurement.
{"formula": "CsKC4N6", "space_group": "C2/c", "property": "lattice thermal conductivity", "of": {"temperature_K": 600}, "method": {"name": "the phonons' Boltzmann equation with three-phonon, four-phonon and isotope scattering, and wave-like tunnelling between branches, on forces from r²SCAN", "program": "The DFT code, phono3py 4.13 and FourPhonon 1.3, with our own scripts for the force constants", "known_error": "In our tests near 300 K, some in PBEsol, crystals that were too anharmonic for this method or had imaginary modes came out at 0.3 to 4 times the measured value."}, "notes": ["Cs and K are ordered here on sites with like surroundings, over which a real sample may mix them at random. The conductivity is the ordered model's. Scattering by disorder is left out, so the disordered alloy's may be several times lower, above all where it mixes unlike masses.", "An element's sites are numbered in the order in which the structure lists them.", "Wavevectors q are in the reciprocal axes of the conventional cell.", "The remaining notes are on the crystal's structure and ground state.", "The gap in r²SCAN is typically 20 to 30% too narrow, by our tests."], "caution": "Some of these results are doubtful; see the notes after them.", "values": {"conductivity_W_per_m_K": null}, "structure": {"cell": {"a": 13.958, "b": 9.933, "c": 14.553, "beta": 117.99}, "sites": [["Cs", "8f", 0.1869, 0.0685, 0.4159], ["K", "8f", 0.0459, 0.2496, 0.6319], ["C", "8f", 0.0169, 0.4015, 0.1092], ["C", "8f", 0.1114, 0.0959, 0.1231], ["C", "8f", 0.1735, 0.3905, 0.2617], ["C", "8f", 0.2458, 0.3024, 0.8855], ["N", "8f", 0.0637, 0.0372, 0.1587], ["N", "8f", 0.0636, 0.3615, 0.4598], ["N", "8f", 0.1043, 0.4571, 0.181], ["N", "8f", 0.1534, 0.1611, 0.0736], ["N", "8f", 0.1569, 0.2642, 0.8577], ["N", "8f", 0.2419, 0.3401, 0.3366]], "relaxed_in": "r²SCAN", "starting_structure": "a calculated one from the Materials Cloud three-dimensional crystals database, as copied in the data set Massive Atomic Diversity"}, "ground_state": {"method": "r²SCAN", "program": "dft", "energy_above_hull_meV_per_atom": 124, "magnetic_order": "none"}, "notes_on_the_results": {"notes": ["The conductivity isn't settled, since at 600 K the calculated widths of its phonons are on average 91.9% of their frequencies, counting none as over 100%, and we trust this perturbation theory only up to 8%. Without four-phonon scattering, whose calculated rates are unsure once they are so high, the mean width would be 19.0%. The fitted force constants give no imaginary phonon.", "The mesh of phonons is too coarse for it. The solution itself came to 2.97 W/(m K), as a mean over directions. That and the figures below may be far off, and count as no values. In our tests, crystals that were too anharmonic mostly came out at 0.4 to 0.9 times their measured conductivities, but CuI at 4 times. The force constants were fitted to the forces in 70 randomly displaced supercells, with Born charges found by perturbation theory with r²SCAN.", "By direction, the solution came to 3.80 W/(m K) along a, 1.58 along b and 2.16 along c, and its principal values are 1.58, 1.94 and 5.38. The lowest lies along b. These values by direction aren't settled, since the mesh of phonons is too coarse for them.", "The heat capacity is 1.83 MJ/(m³ K). In displacements as large as classical thermal motion's, the cubic forces are 25% of the harmonic ones. The strongest bonds set that figure, which says little of a loosely held atom. Over all the modes, most of which carry little heat, the phonons' widths are on average 91.9% of their frequencies, and would be 19.0% without four-phonon scattering. Four-phonon collisions make 91% of the scattering of those that carry the heat.", "Half of the heat is carried by phonons below 20 cm⁻¹, and nine tenths below 161, in a spectrum that reaches 2274 and whose widest gap runs from 1398 to 2205. Half is carried by free paths of over 0.04 nm, in modes that hold 0.40% of the heat capacity. Half is carried by phonons that are faster than 1.5 km/s, and half by those that live longer than 0.03 ps. These medians follow whichever modes still carry the heat, so more scattering can raise them.", "By frequency, in steps of 25 cm⁻¹ from zero, the shares of the heat are 53, 10, 8, 8, 5, 4, 2, 1 and 5%, with 3% above 225. By branch, counted from the lowest at each wavevector, the first 6 carry 12, 38, 4, 1, 1 and 0%, and the other 138 together 44%.", "These are the 8 modes with the largest shares of the heat on this mesh of 90 wavevectors, each with its number of equivalent wavevectors, its frequency, speed and lifetime, and their joint share: branch 2 at q = (0, 1/5, 0), ×2, 10 cm⁻¹, 1.5 km/s, 0.55 ps, 20.2%; branch 1 at q = (0, 0, 1/3), ×2, 14 cm⁻¹, 1.5 km/s, 0.08 ps, 4.0%; branch 1 at q = (1/3, 0, −1/3), ×2, 14 cm⁻¹, 1.6 km/s, 0.07 ps, 3.8%; branch 2 at q = (0, 0, 1/3), ×2, 14 cm⁻¹, 1.6 km/s, 0.06 ps, 3.2%; branch 2 at q = (0, 1/5, 1/3), ×4, 19 cm⁻¹, 1.5 km/s, 0.04 ps, 3.2%; branch 3 at q = (0, 1/5, 0), ×2, 19 cm⁻¹, 2.5 km/s, 0.03 ps, 3.1%; branch 2 at q = (1/3, 0, −1/3), ×2, 14 cm⁻¹, 1.7 km/s, 0.04 ps, 2.7%; branch 2 at q = (1/3, 1/5, −1/3), ×4, 18 cm⁻¹, 1.5 km/s, 0.03 ps, 2.5%. The modes nearest Γ also stand for the longer waves that the mesh misses, so their shares, and those of the lowest frequencies, depend on the mesh. The four-phonon rates are sampled at random, so the lifetime and share of a mode that is scattered mostly that way can be far off.", "It would be 2% higher without four-phonon scattering, the same with one isotope of each element, and the same by relaxation times. Tunnelling between modes gives 100% of it, or 3.0 W/(m K), which is left out of the shares of the heat above. In grains of 100 nm, whose walls scatter every phonon, it is 2.97 W/(m K), or 100% as much. That includes 3.0 W/(m K) of tunnelling, which was calculated again with the walls' scattering added to the modes' widths. Of the heat in those grains, tunnelling aside, half is carried below 20 cm⁻¹ and nine tenths below 161, and the lowest three branches carry 54%. Tunnelling isn't calculated again for the mean values without four-phonon scattering and with one isotope of each element, but is held at 3.0 W/(m K).", "By the fitted force constants, the lowest optical mode at Γ is 27 cm⁻¹, with 60% of its kinetic energy on Cs, 26% on N (11% on N3) and 11% on C; and the lowest mode of the waves that double the cell, at q = (0, 0, 1/2), is 20 cm⁻¹, moving the atoms mostly along b, with 49% of its kinetic energy on Cs, 27% on N, 14% on C and 11% on K. Under 40 cm⁻¹ the fit can be off by tens of cm⁻¹, and can hide a weak instability. A mode can be low because its atoms are heavy, so these shares needn't show which atom is held most loosely.", "At 600 K its phonons are strongly damped. Heat then also shifts their frequencies, which is left out, and can change the value by a third or more. The widths and the four-phonon share may be too high, and the conductivity too low, since the crystal has stiff bonds, with phonons up to 2274 cm⁻¹, and where such bonds swing, as in a molecular ion, this method can overstate four-phonon scattering.", "In its harmonic spectrum, by frozen waves, a mode at Γ or on the zone's boundary is too soft, beside the calculation's noise, to be sure of its frequency or that it's real."]}, "run_times": {"this_property": ["Drawing of randomly displaced supercells: 7 s on 4 vCPUs (Intel Xeon).", "r²SCAN single point, 74 runs: from 9 s (144 atoms, 2 k-points) to 72 s (240 atoms, 4 k-points) on 16 vCPUs, summing to 29 min.", "r²SCAN DFPT permittivity and Born charges with their ground state (48 atoms, 15 k-points, further k-points of its own for the field's response): 52 s on 16 vCPUs (Intel Xeon).", "phono3py and FourPhonon, phonon Boltzmann transport with three-phonon scattering and randomly sampled four-phonon processes, after a fit of force constants to given forces (48 atoms, 90 three-phonon q-points): 21 min on 16 vCPUs (AMD EPYC).", "Together these used 14 vCPU-hours."]}}